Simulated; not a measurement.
{"material": "HfO2 with Ti on 6.25% of the cation sites, as a (001) film at -3% biaxial strain", "series": ["Fluorite oxides with 2 Ti on cation sites, in a cell of 32 formula units, as a (001) film at -3% strain: the host changes", "HfO2 with 2 X on cation sites, in a cell of 32 formula units, as a (001) film at -3% strain: the element X changes", "HfO2 with 2 Ti on cation sites, in a cell of 32 formula units, as a (001) film: the strain changes"], "method": "Plane-wave PAW DFT in our DFT code, with static nuclei, in a neutral periodic cell of 32 formula units, Hf30Ti2O64. Structures were searched with the learned potential PET-MAD, which also proposed the steps, and relaxed on r²SCAN+rVV10's forces at the k-point (¼, ¼, ¼). Values in r²SCAN, PBEsol and LDA are each relaxed again in that functional, on its own lattice, and HSE06's are single points on the r²SCAN+rVV10 structures. Energies, gaps and charges are taken on four k-points that include Γ, after a search for lower electronic states, which also tries spin in the main method, and in the others if the gap is narrow. A gap is between the last filled and the first empty level there, a defect's included. The smooth cutoff is centred at 570 eV, or 510 eV in HSE06. The film is a bulk cell with no surfaces, whose plane is held at this strain from the same composition's stress-free polar phase (positive is tensile). It can stretch and shear out of that plane. The polar phase's long axis is a, its polar and spacer layers alternate along b, and its polar axis is c. Space groups are those of the pure oxides. Each phase was tested for a plateau by relaxing its atoms further, towards 0.001 eV/Å, and then its cell if they moved, and any fall of over 0.5 meV per formula unit was kept. The cations are in one fixed quasi-random arrangement. Coordinations are Hoppe's effective ones, with their weighted bond lengths. The search for the tetragonal phase leans against forms in which Hf and Zr lose their eighth bond, and of two searches for a sevenfold phase, one that keeps it whole is preferred to one that half collapses. Each rival phase is clamped to the same plane, in the lowest of the orientations that fit it best. The polar phase has the film's named orientation, and is listed again in its own lowest one, which is the fair match for its rivals. Lattices are in the first one's axes. The orientations that are tried follow the pure phase's shape and symmetry, so with dopants or vacancies an untried one can lie lower. The other methods keep the main one's orientations, which needn't be their lowest, as the functionals differ in how far they favour a denser one. A phase that wasn't found may last in an orientation that fits less well. Two cells' levels are lined up by the mean electrostatic potential at their O atoms. There is no vibrational, surface or interface energy.", "known_errors": ["The checks against measurements give mean differences, for r²SCAN+rVV10 unless another method is named. Our marks were set beforehand. A value's is in brackets, and changes between compositions or stresses have to be within 50% of their size, with 80% going the right way.", "The polar phase's lattice constants, against measured ones of HfO2 with Ce, Y or Zr and of ZrO2: 0.6% off on 16 values (mark 1%). This met our marks.", "The HSE06 gap, against a film of Hf0.5Zr0.5O2: 6% too high on 1 value (mark 10%). This met our marks.", "The tetragonal phase's energy over the monoclinic's at 0 K, against the heats of that change in hot HfO2 and ZrO2: 28% too high on 2 values (mark 30%); the change is 98% off. This missed our marks.", "Whether the dopants with which one lab found a high remanent polarisation (Y, La, Sr, Ba, Nd, Sm and Er) favour polar over monoclinic HfO2, at 6.25%, more than those with a low one (Al, Ga, In, Mg, Co and Ni): 42 of 42 pairs go the right way. This met our marks. The order within either group wasn't tested.", "Which way HfO2's phases move with more Y, Sr, Ba, Mg or Ce, against experiment: 5 of 6 go the right way. This met our marks. The wrong one is Mg's.", "Other dopants weren't checked, nor the effects of vacancies or strain.", "VASP's r²SCAN+rVV10 differs by 6% on 23 energies (of 36 meV per formula unit on average).", "In undoped crystals, on 33 energies (of 47 meV per formula unit on average), the differences from the RPA are 6% for r²SCAN+rVV10, 33% for r²SCAN, 13% for PBEsol, 35% for LDA and 50% for HSE06.", "A doped cell's stress-free phases are searched twice, the second time harder. So a lower form may remain.", "Another quasi-random arrangement of the dopants changed 84 energies between phases by 24% on average, and 28 meV per formula unit at most."], "doubts": ["Some of these results are doubtful; see the notes after them."], "energy_over_the_polar_phase_meV_per_formula_unit": {"monoclinic (P2₁/c)": {"r²SCAN+rVV10": -44.0, "r²SCAN": -60.3, "PBEsol": -58.5, "LDA": -47.4, "HSE06": -65.3, "methods_agree_on_the_sign": "yes"}, "antipolar orthorhombic (Pbca)": {"r²SCAN+rVV10": -93.4, "r²SCAN": -83.9, "PBEsol": -86.8, "LDA": -94.1, "HSE06": -96.3, "methods_agree_on_the_sign": "yes"}, "tetragonal (P4₂/nmc)": {"r²SCAN+rVV10": 26.3, "r²SCAN": 20.6, "PBEsol": 22.0, "LDA": 25.9, "HSE06": 5.1, "methods_agree_on_the_sign": "yes"}, "non-polar orthorhombic (Pbcn)": {"r²SCAN+rVV10": -28.3, "r²SCAN": -70.5, "PBEsol": -25.5, "LDA": 31.4, "HSE06": -107.0, "methods_agree_on_the_sign": "no"}, "best-oriented polar": {"r²SCAN+rVV10": -64.3, "r²SCAN": -60.0, "PBEsol": -61.1, "LDA": -65.4, "HSE06": -74.1, "methods_agree_on_the_sign": "yes"}}, "lowest_of_these": {"r²SCAN+rVV10": "antipolar", "r²SCAN": "antipolar", "PBEsol": "antipolar", "LDA": "antipolar", "HSE06": "Pbcn"}, "changes": {"from": "HfO2 with Ti on 6.25% of the cation sites, as a (001) film at 0% biaxial strain", "the monoclinic (P2₁/c) phase's energy over that of the polar phase in the film's named orientation, in meV per formula unit": {"r²SCAN+rVV10": -2.0, "r²SCAN": -5.0, "PBEsol": -0.6, "LDA": 1.3, "HSE06": -4.4, "methods_agree_on_the_sign": "too close to tell"}, "the antipolar orthorhombic (Pbca) phase's energy over that of the polar phase in the film's named orientation, in meV per formula unit": {"r²SCAN+rVV10": -78.0, "r²SCAN": -73.9, "PBEsol": -73.9, "LDA": -78.2, "HSE06": -90.0, "methods_agree_on_the_sign": "yes"}, "the tetragonal (P4₂/nmc) phase's energy over that of the polar phase in the film's named orientation, in meV per formula unit": {"r²SCAN+rVV10": -32.6, "r²SCAN": -32.9, "PBEsol": -31.2, "LDA": -30.8, "HSE06": -43.3, "methods_agree_on_the_sign": "yes", "note": "In the other case the tetragonal cell has lost many of its eighth bonds."}, "the non-polar orthorhombic (Pbcn) phase's energy over that of the polar phase in the film's named orientation, in meV per formula unit": {"r²SCAN+rVV10": -93.0, "r²SCAN": -95.0, "PBEsol": -87.5, "LDA": -86.4, "HSE06": -96.3, "methods_agree_on_the_sign": "yes"}, "the best-oriented polar phase's energy over that of the polar phase in the film's named orientation, in meV per formula unit": {"r²SCAN+rVV10": -64.3, "r²SCAN": -60.0, "PBEsol": -61.1, "LDA": -65.4, "HSE06": -74.1, "methods_agree_on_the_sign": "yes"}, "the polar phase's gap, in eV": {"r²SCAN+rVV10": 0.03, "r²SCAN": 0.02, "PBEsol": 0.01, "LDA": -0.01, "HSE06": 0.04, "methods_agree_on_the_sign": "too close to tell"}, "the polar phase's last filled and first empty levels, in eV": {"HSE06": [0.12, 0.15]}}, "phases": {"polar orthorhombic (Pca2₁)": {"search": "PET-MAD relaxed 17 starts, of which 17 kept this phase, and r²SCAN+rVV10 refined 1.", "r²SCAN+rVV10": {"a_b_c_A": [5.065, 4.849, 5.131], "angles_deg": [90.2, 90.0, 90.0], "volume_per_cation_site_A3": 31.5, "by_element": {"Ti": {"coordination": 6.4, "bond_A": 2.013, "bader_charge_e": 2.36}, "Hf": {"coordination": 6.8, "bond_A": 2.105, "bader_charge_e": 2.72}, "O": {"coordination": 3.4, "bond_A": 2.095, "bader_charge_e": -1.35}}, "mean_anion_shifts_from_fluorite_A": {"tetragonal_along_a": 0.338, "polar_along_c": 0.311, "antipolar_along_c": 0.314}, "mean_stress_in_the_plane_GPa": -16.1, "rms_shift_from_the_pure_phase_A": 0.08}, "r²SCAN": {"a_b_c_A": [5.085, 4.861, 5.143], "angles_deg": [90.2, 90.0, 90.0]}, "PBEsol": {"a_b_c_A": [5.062, 4.849, 5.132], "angles_deg": [90.2, 90.0, 90.0]}, "LDA": {"a_b_c_A": [5.015, 4.809, 5.092], "angles_deg": [90.2, 90.0, 90.0]}, "gap_eV": {"r²SCAN+rVV10": 3.41, "r²SCAN": 3.4, "PBEsol": 3.01, "LDA": 3.01, "HSE06": 4.71}}, "monoclinic (P2₁/c)": {"search": "PET-MAD relaxed 20 starts, of which 20 kept this phase, and r²SCAN+rVV10 refined 4.", "r²SCAN+rVV10": {"a_b_c_A": [5.065, 4.849, 5.362], "angles_deg": [97.7, 90.0, 90.0], "volume_per_cation_site_A3": 32.63, "by_element": {"Ti": {"coordination": 5.9, "bond_A": 1.989, "bader_charge_e": 2.35}, "Hf": {"coordination": 6.6, "bond_A": 2.097, "bader_charge_e": 2.71}, "O": {"coordination": 3.4, "bond_A": 2.089, "bader_charge_e": -1.34}}, "mean_stress_in_the_plane_GPa": -14.6}, "r²SCAN": {"a_b_c_A": [5.085, 4.861, 5.395], "angles_deg": [97.8, 90.0, 90.0]}, "PBEsol": {"a_b_c_A": [5.062, 4.849, 5.377], "angles_deg": [98.0, 90.0, 90.0]}, "LDA": {"a_b_c_A": [5.015, 4.809, 5.323], "angles_deg": [98.1, 90.0, 90.0]}, "gap_eV": {"r²SCAN+rVV10": 3.53, "r²SCAN": 3.49, "PBEsol": 3.09, "LDA": 3.1, "HSE06": 4.8}, "last_filled_and_first_empty_levels'_shifts_from_the_polar_phase_eV": {"HSE06": [-0.1, -0.01]}}, "antipolar orthorhombic (Pbca)": {"search": "PET-MAD relaxed 17 starts, of which 17 kept this phase, and r²SCAN+rVV10 refined 1.", "r²SCAN+rVV10": {"a_b_c_A": [5.065, 4.849, 5.243], "volume_per_cation_site_A3": 32.19, "by_element": {"Ti": {"coordination": 6.4, "bond_A": 2.038, "bader_charge_e": 2.36}, "Hf": {"coordination": 6.8, "bond_A": 2.125, "bader_charge_e": 2.73}, "O": {"coordination": 3.4, "bond_A": 2.116, "bader_charge_e": -1.35}}, "mean_stress_in_the_plane_GPa": -3.5}, "r²SCAN": {"a_b_c_A": [5.085, 4.861, 5.252]}, "PBEsol": {"a_b_c_A": [5.062, 4.849, 5.243]}, "LDA": {"a_b_c_A": [5.015, 4.809, 5.202]}, "gap_eV": {"r²SCAN+rVV10": 3.46, "r²SCAN": 3.44, "PBEsol": 3.07, "LDA": 3.09, "HSE06": 4.74}, "last_filled_and_first_empty_levels'_shifts_from_the_polar_phase_eV": {"HSE06": [-0.24, -0.2]}}, "tetragonal (P4₂/nmc)": {"search": "PET-MAD relaxed 25 starts, of which 25 kept this phase, and r²SCAN+rVV10 refined 4.", "r²SCAN+rVV10": {"a_b_c_A": [5.065, 4.849, 5.278], "angles_deg": [87.6, 89.7, 90.0], "volume_per_cation_site_A3": 32.38, "by_element": {"Ti": {"coordination": 4.8, "bond_A": 1.896, "bader_charge_e": 2.34}, "Hf": {"coordination": 6.4, "bond_A": 2.102, "bader_charge_e": 2.73}, "O": {"coordination": 3.1, "bond_A": 2.088, "bader_charge_e": -1.35}}, "mean_stress_in_the_plane_GPa": -11.0, "rms_shift_from_the_pure_phase_A": 0.25, "share_of_Hf_and_Zr_with_eight_bonds_of_those_that_vacancies_allow": 0.6}, "r²SCAN": {"a_b_c_A": [5.085, 4.861, 5.303], "angles_deg": [87.6, 89.7, 90.0]}, "PBEsol": {"a_b_c_A": [5.062, 4.849, 5.272], "angles_deg": [87.3, 89.7, 90.0]}, "LDA": {"a_b_c_A": [5.015, 4.809, 5.204], "angles_deg": [87.5, 89.7, 90.0]}, "gap_eV": {"r²SCAN+rVV10": 3.9, "r²SCAN": 3.88, "PBEsol": 3.46, "LDA": 3.45, "HSE06": 5.22}, "last_filled_and_first_empty_levels'_shifts_from_the_polar_phase_eV": {"HSE06": [-0.19, 0.32]}}, "non-polar orthorhombic (Pbcn)": {"search": "PET-MAD relaxed 17 starts, of which 17 kept this phase, and r²SCAN+rVV10 refined 1.", "r²SCAN+rVV10": {"a_b_c_A": [5.065, 4.849, 5.77], "volume_per_cation_site_A3": 35.43, "by_element": {"Ti": {"coordination": 5.6, "bond_A": 1.954, "bader_charge_e": 2.38}, "Hf": {"coordination": 5.8, "bond_A": 2.068, "bader_charge_e": 2.73}, "O": {"coordination": 2.9, "bond_A": 2.059, "bader_charge_e": -1.35}}, "mean_stress_in_the_plane_GPa": -5.7}, "r²SCAN": {"a_b_c_A": [5.085, 4.861, 5.79]}, "PBEsol": {"a_b_c_A": [5.062, 4.849, 5.777]}, "LDA": {"a_b_c_A": [5.015, 4.809, 5.719]}, "gap_eV": {"r²SCAN+rVV10": 4.05, "r²SCAN": 4.02, "PBEsol": 3.63, "LDA": 3.67, "HSE06": 5.35}, "last_filled_and_first_empty_levels'_shifts_from_the_polar_phase_eV": {"HSE06": [-0.48, 0.17]}}, "best-oriented polar": {"search": "PET-MAD relaxed 18 starts, of which 18 kept this phase, and r²SCAN+rVV10 refined 1.", "r²SCAN+rVV10": {"a_b_c_A": [5.065, 4.849, 5.273], "volume_per_cation_site_A3": 32.37, "by_element": {"Ti": {"coordination": 6.1, "bond_A": 2.017, "bader_charge_e": 2.36}, "Hf": {"coordination": 6.8, "bond_A": 2.121, "bader_charge_e": 2.73}, "O": {"coordination": 3.4, "bond_A": 2.111, "bader_charge_e": -1.35}}, "mean_stress_in_the_plane_GPa": -4.8}, "r²SCAN": {"a_b_c_A": [5.085, 4.861, 5.291]}, "PBEsol": {"a_b_c_A": [5.062, 4.849, 5.27]}, "LDA": {"a_b_c_A": [5.015, 4.809, 5.223]}, "gap_eV": {"r²SCAN+rVV10": 3.39, "r²SCAN": 3.4, "PBEsol": 3.0, "LDA": 3.01, "HSE06": 4.69}, "last_filled_and_first_empty_levels'_shifts_from_the_polar_phase_eV": {"HSE06": [-0.1, -0.11]}}}, "r²SCAN+rVV10_structure_of_the_polar_phase": {"cell_A": [[10.131, 0.0, 0.0], [0.0, 9.697, 0.0], [-0.001, -0.04, 10.262]], "fractional_positions": {"Ti": "0.0186 0.0080 0.9992; 0.2313 0.5078 0.2493", "Hf": "0.0176 0.0103 0.4997; 0.9845 0.2387 0.2484; 0.9832 0.2390 0.7510; 0.0187 0.5115 0.0020; 0.0183 0.5093 0.4975; 0.9862 0.7402 0.2504; 0.9834 0.7405 0.7494; 0.2312 0.0112 0.2476; 0.2318 0.0098 0.7519; 0.2638 0.2402 0.0000; 0.2666 0.2407 0.4999; 0.2323 0.5111 0.7494; 0.2664 0.7405 0.0021; 0.2661 0.7371 0.4969; 0.5162 0.0120 0.0016; 0.5162 0.0096 0.4999; 0.4831 0.2422 0.2525; 0.4826 0.2403 0.7503; 0.5165 0.5106 0.0001; 0.5166 0.5105 0.4991; 0.4809 0.7370 0.2493; 0.4823 0.7399 0.7498; 0.7336 0.0100 0.2487; 0.7331 0.0112 0.7506; 0.7699 0.2375 0.9992; 0.7671 0.2394 0.4999; 0.7341 0.5105 0.2496; 0.7334 0.5110 0.7518; 0.7673 0.7431 0.0026; 0.7670 0.7393 0.5001", "O": "0.1278 0.1494 0.1235; 0.1211 0.1488 0.3747; 0.1296 0.1489 0.6258; 0.1170 0.1460 0.8784; 0.0680 0.4174 0.1897; 0.1894 0.4151 0.4302; 0.0633 0.4139 0.6828; 0.1863 0.4144 0.9324; 0.1338 0.6450 0.1286; 0.1229 0.6458 0.3721; 0.1282 0.6499 0.6242; 0.1200 0.6521 0.8766; 0.0617 0.9148 0.1782; 0.1861 0.9123 0.4309; 0.0623 0.9149 0.6842; 0.1821 0.9188 0.9417; 0.3784 0.1076 0.1262; 0.3701 0.0999 0.3747; 0.3782 0.0999 0.6257; 0.3692 0.1019 0.8760; 0.3095 0.3458 0.1923; 0.4398 0.3322 0.4397; 0.3125 0.3358 0.6858; 0.4363 0.3350 0.9375; 0.3761 0.5987 0.1255; 0.3673 0.5953 0.3694; 0.3782 0.6004 0.6230; 0.3705 0.6013 0.8747; 0.3139 0.8377 0.1838; 0.4373 0.8319 0.4359; 0.3110 0.8345 0.6860; 0.4348 0.8376 0.9347; 0.6304 0.1503 0.1254; 0.6209 0.1489 0.3743; 0.6284 0.1495 0.6246; 0.6209 0.1497 0.8750; 0.5630 0.4154 0.1860; 0.6880 0.4146 0.4346; 0.5625 0.4159 0.6864; 0.6880 0.4148 0.9363; 0.6292 0.6495 0.1245; 0.6206 0.6489 0.3743; 0.6290 0.6491 0.6247; 0.6207 0.6509 0.8757; 0.5616 0.9146 0.1851; 0.6879 0.9152 0.4363; 0.5623 0.9149 0.6856; 0.6864 0.9160 0.9364; 0.8836 0.0963 0.1199; 0.8718 0.1001 0.3729; 0.8787 0.1003 0.6242; 0.8739 0.0987 0.8757; 0.8156 0.3347 0.1841; 0.9379 0.3337 0.4354; 0.8122 0.3346 0.6868; 0.9373 0.3384 0.9342; 0.8809 0.6016 0.1256; 0.8716 0.6003 0.3748; 0.8796 0.6001 0.6252; 0.8718 0.6070 0.8771; 0.8116 0.8325 0.1898; 0.9387 0.8338 0.4365; 0.8124 0.8347 0.6877; 0.9397 0.8471 0.9414"}}, "notes_on_the_results": {"doubts": ["The cell that is listed as tetragonal is so only on average. It has distorted with the cell's own period, and only 60% of the Hf and Zr that could have eight bonds keep them. An undistorted tetragonal phase would lie higher."]}, "run_times": ["one phase's search with PET-MAD, and its r²SCAN+rVV10 relaxations in our DFT code, 5 runs (96 atoms): 180 to 421 s each on 4 vCPUs (AMD EPYC).", "one phase's search with PET-MAD, and its r²SCAN+rVV10 relaxations in our DFT code, 5 runs (96 atoms): 135 to 474 s each on 8 vCPUs (AMD EPYC).", "tighter r²SCAN+rVV10 relaxations of the phases in our DFT code, 7 runs (96 atoms): 140 to 302 s each on 8 vCPUs (Intel Xeon).", "one phase's r²SCAN+rVV10 relaxations in our DFT code as a clamped film, with starts and steps from PET-MAD, 6 runs (96 atoms): 143 to 654 s each on 8 vCPUs (AMD EPYC, AMD EPYC 9755, Intel Xeon).", "r²SCAN+rVV10 single points in our DFT code, with a search for lower electronic states and Bader charges (96 atoms): 3,435 s on 8 vCPUs (Intel Xeon).", "the phases, bands and saddle relaxed again in r²SCAN, in our DFT code, with steps from PET-MAD (96 atoms): 3,365 s on 8 vCPUs (Intel Xeon).", "tighter r²SCAN relaxations of the phases in our DFT code (96 atoms): 584 s on 8 vCPUs (Intel Xeon).", "r²SCAN single points in our DFT code, with a search for lower electronic states (96 atoms): 1,915 s on 8 vCPUs (Intel Xeon).", "the phases, bands and saddle relaxed again in PBEsol, in our DFT code, with steps from PET-MAD (96 atoms): 2,475 s on 8 vCPUs (Intel Xeon).", "tighter PBEsol relaxations of the phases in our DFT code (96 atoms): 509 s on 8 vCPUs (Intel Xeon).", "PBEsol single points in our DFT code, with a search for lower electronic states (96 atoms): 372 s on 8 vCPUs (Intel Xeon).", "the phases, bands and saddle relaxed again in LDA, in our DFT code, with steps from PET-MAD (96 atoms): 2,054 s on 8 vCPUs (Intel Xeon).", "tighter LDA relaxations of the phases in our DFT code (96 atoms): 326 s on 8 vCPUs (AMD EPYC).", "LDA single points in our DFT code, with a search for lower electronic states (96 atoms): 222 s on 8 vCPUs (AMD EPYC).", "HSE06 single points in our DFT code, with a search for lower electronic states (96 atoms): 83 s on one H100."]}